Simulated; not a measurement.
{"formula": "Ba6PdS5", "space_group": "C2/m", "property": "phonon spectrum", "method": {"name": "harmonic phonons by finite displacements in r²SCAN+rVV10", "program": "The DFT code for the forces and phonopy 4.13 for the interpolation, with our own scripts for the force constants and sums", "known_error": "In our tests of r²SCAN on insulators without moments, the highest optical frequency at Γ, without any longitudinal shift, was typically 1.3% from the measured one (91 crystals) and the entropy at 298 K 1.2% (62), with nine in ten within about 6 and 4%, but one soft polar mode was 30% too low."}, "notes": ["The force constants are from frozen waves at 6 distinct wavevectors, on a superlattice that is at least 15 Å across.", "The LO–TO splitting is from Born charges and ε∞ found by perturbation theory with r²SCAN.", "The optical frequencies at Γ are without the shift of the longitudinal modes.", "The sums over the modes are given whether or not the crystal survives to each temperature, and leave out anharmonicity and thermal expansion.", "An instability between the calculated wavevectors could be missed, as could a weak one to a uniform strain.", "The Debye temperature is that of a Debye spectrum with the same mean frequency, and can lie far from the usual one, which rests on the sound waves.", "The dispersion's lines are in the reciprocal axes of the conventional cell, and run from Γ up to the wave that doubles the primitive cell. A point with * is interpolated, which is least sure for the lowest branches, and can make a real mode imaginary. At ζ = 0 the longitudinal modes have their shift for that direction.", "Wavevectors q are in the reciprocal axes of the conventional cell. After ≡ comes the shortest equivalent one.", "The remaining notes are on the crystal's structure and ground state.", "The gap in r²SCAN+rVV10 is typically 20 to 30% too narrow, by our tests."], "values": {"has_imaginary_modes": false, "highest_frequency_cm-1": 246, "optical_frequencies_at_gamma_cm-1": [66, 70, 70, 73, 74, 76, 78, 79, 80, 82, 85, 86, 89, 103, 105, 107, 108, 132, 156, 156, 156, 167, 167, 169, 171, 172, 172, 174, 188, 188, 200, 200, 215], "highest_longitudinal_frequency_at_gamma_cm-1": 246, "frequencies_at_zone_boundary_cm-1": {"q = (1, 0, 0) ≡ (0, 1, 0)": [44, 48, 55, 55, 60, 60, 71, 74, 74, 75, 78, 78, 79, 84, 85, 88, 99, 100, 106, 108, 132, 160, 162, 163, 164, 165, 167, 169, 171, 172, 175, 189, 200, 211, 215, 238], "q = (1/2, 1/2, 0)": [46, 50, 56, 58, 60, 69, 70, 75, 75, 76, 79, 80, 81, 82, 82, 92, 102, 106, 108, 109, 110, 161, 163, 165, 166, 166, 168, 168, 170, 172, 189, 191, 203, 205, 210, 234], "q = (1/2, 1/2, 1/2)": [49, 53, 53, 54, 60, 61, 65, 69, 71, 73, 74, 76, 77, 79, 82, 99, 99, 105, 108, 109, 132, 161, 162, 162, 164, 165, 166, 167, 169, 170, 176, 192, 204, 209, 215, 226], "q = (0, 0, 1/2)": [51, 51, 53, 53, 62, 71, 71, 76, 78, 78, 78, 83, 84, 84, 86, 88, 97, 104, 105, 107, 108, 161, 161, 165, 167, 168, 169, 170, 173, 174, 187, 187, 200, 200, 218, 244], "q = (1, 0, 1/2) ≡ (0, 1, 1/2)": [52, 52, 58, 59, 61, 66, 66, 66, 68, 71, 76, 78, 80, 82, 82, 103, 106, 107, 108, 109, 111, 163, 163, 164, 165, 166, 166, 167, 168, 172, 191, 195, 200, 204, 217, 218]}, "dispersion_cm-1": {"(ζ, 0, 0)": {"ζ = 0": [0, 0, 0, 66, 70, 70, 73, 74, 76, 78, 79, 80, 84, 85, 86, 89, 103, 105, 107, 108, 132, 156, 156, 167, 167, 169, 171, 172, 173, 174, 186, 188, 200, 200, 215, 244], "ζ = 1/2*": [51, 52, 54, 57, 62, 66, 67, 69, 75, 76, 78, 80, 82, 85, 85, 90, 104, 107, 107, 108, 109, 158, 163, 165, 165, 166, 167, 169, 171, 172, 189, 193, 201, 206, 210, 235], "ζ = 1": [44, 48, 55, 55, 60, 60, 71, 74, 74, 75, 78, 78, 79, 84, 85, 88, 99, 100, 106, 108, 132, 160, 162, 163, 164, 165, 167, 169, 171, 172, 175, 189, 200, 211, 215, 238]}, "(0, ζ, 0)": {"ζ = 0": [0, 0, 0, 66, 70, 70, 73, 74, 76, 78, 79, 81, 82, 85, 86, 89, 103, 106, 107, 108, 132, 156, 156, 167, 167, 169, 171, 172, 173, 174, 186, 187, 200, 200, 215, 244], "ζ = 1/2*": [23, 34, 46, 61, 64, 68, 73, 74, 75, 77, 77, 79, 80, 84, 86, 87, 92, 95, 113, 123, 125, 157, 158, 164, 168, 170, 171, 172, 172, 173, 174, 184, 206, 206, 212, 241], "ζ = 1": [44, 48, 55, 55, 60, 60, 71, 74, 74, 75, 78, 78, 79, 84, 85, 88, 99, 100, 106, 108, 132, 160, 162, 163, 164, 165, 167, 169, 171, 172, 175, 189, 200, 211, 215, 238]}, "(0, 0, ζ)": {"ζ = 0": [0, 0, 0, 66, 70, 70, 73, 74, 76, 78, 79, 80, 83, 85, 87, 89, 103, 105, 107, 108, 132, 156, 156, 167, 167, 169, 171, 172, 173, 174, 187, 188, 200, 200, 211, 246], "ζ = 1/4*": [29, 29, 42, 66, 66, 67, 72, 72, 77, 77, 79, 80, 84, 84, 87, 89, 104, 106, 106, 108, 119, 158, 158, 167, 167, 169, 171, 171, 173, 173, 188, 189, 199, 200, 215, 245], "ζ = 1/2": [51, 51, 53, 53, 62, 71, 71, 76, 78, 78, 78, 83, 84, 84, 86, 88, 97, 104, 105, 107, 108, 161, 161, 165, 167, 168, 169, 170, 173, 174, 187, 187, 200, 200, 218, 244]}}, "density_of_states": {"bin_width_cm-1": 20, "percent_of_modes": [0, 2, 8, 24, 12, 10, 1, 2, 24, 5, 7, 2, 0]}, "mean_frequency_cm-1": 122, "mean_frequency_by_element_cm-1": {"Ba": 86, "Pd": 69, "S": 175}, "debye_temperature_of_the_mean_frequency_K": 233, "widest_gap_cm-1": 23, "branch_groups": [{"branches": 21, "range_cm-1": [0, 132], "kinetic_energy_percent": {"Ba": 81, "Pd": 14}}, {"branches": 15, "range_cm-1": [155, 246], "kinetic_energy_percent": {"S": 94}}], "zero_point_energy_meV_per_atom": 22.6, "vibrational_free_energy_meV_per_atom": {"50 K": 22, "100 K": 15, "200 K": -11, "298 K": -49, "600 K": -208, "1000 K": -480}, "vibrational_entropy_J_per_K_mol_atoms": {"50 K": 6.5, "100 K": 17.2, "200 K": 32.1, "298 K": 41.5, "600 K": 58.6, "1000 K": 71.3}, "isochoric_heat_capacity_J_per_K_mol_atoms": {"50 K": 11.3, "100 K": 19.1, "200 K": 23.2, "298 K": 24.1, "600 K": 24.7, "1000 K": 24.9}, "isochoric_specific_heat_at_298_K_J_per_g_K": 0.265, "mean_on_site_force_constant_N_per_m": {"Ba": 68, "Pd": 31, "S": 60}, "rms_displacement_along_one_axis_at_298_K_Å": {"Ba": 0.104, "Pd": 0.134, "S": 0.108}, "rms_displacement_along_one_axis_at_0_K_Å": {"Ba": 0.04, "Pd": 0.05, "S": 0.057}, "rms_displacement_by_axis_at_298_K_Å": {"Ba": {"a": 0.104, "b": 0.104, "c": 0.104}, "Pd": {"a": 0.134, "b": 0.133, "c": 0.134}, "S": {"a": 0.108, "b": 0.108, "c": 0.109}}}, "structure": {"cell": {"a": 7.839, "b": 13.577, "c": 7.838, "beta": 109.48}, "sites": [["Ba", "4i", 0.2517, 0, 0.7485], ["Ba", "8j", 0.2488, 0.3323, 0.7495], ["Pd", "2a", 0, 0, 0], ["S", "2d", 0, 0.5, 0.5], ["S", "4g", 0, 0.3335, 0], ["S", "4h", 0, 0.167, 0.5]], "relaxed_in": "r²SCAN+rVV10", "starting_structure": "a calculated one from the Alexandria database"}, "ground_state": {"method": "r²SCAN+rVV10", "program": "dft", "energy_above_hull_meV_per_atom": 41, "magnetic_order": "none"}, "notes_on_the_results": {"notes": ["The zone's boundary is listed only where a wave doubles the cell. The softest mode there has 64% of its kinetic energy on Ba and 29% on Pd. Pd moves furthest."]}, "run_times": {"this_property": ["r²SCAN+rVV10 single point (12 atoms, 4×4×4 k-mesh): 20 s on 4 vCPUs (Intel Xeon).", "r²SCAN+rVV10 single point, 98 runs: from 9 s (12 atoms, 4×4×4 k-mesh) to 32 s (24 atoms, 32 k-points) on 16 vCPUs (AMD EPYC), summing to 34 min.", "r²SCAN DFPT permittivity and Born charges with their ground state (12 atoms, 36 k-points, further k-points of its own for the field's response): 46 s on 16 vCPUs (AMD EPYC).", "phonopy, phonon spectrum and thermal properties from given force constants (12 atoms): 3 s on 4 vCPUs (AMD EPYC).", "phonopy, phonon density of states from given force constants (12 atoms): 2 s on 4 vCPUs (AMD EPYC).", "phonopy, phonon dispersion from given force constants (12 atoms): 1 s on 4 vCPUs (AMD EPYC).", "Together these used 9.2 vCPU-hours."]}}